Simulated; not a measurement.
{"formula": "Zr2Nb4Au3C3", "space_group": "C2/c", "property": "orbital make-up of the electronic states", "method": {"name": "r²SCAN, with Löwdin's projections of the states", "program": "our DFT code", "known_error": "In our tests on 61 crystals, our DFT code and VASP agreed within 0.05 eV on a centre and 1 point on a share nine times in ten, but another choice of orbitals often changes a share by 10 to 60% of itself, and typically moves a centre by 0.1 eV, or by 0.3 for an early metal's d and 0.7 for a metal's p."}, "notes": ["Our DFT code projects the states on free atoms' orbitals, made orthogonal by Löwdin's method, and our own script averages over energy, so counts and shares are approximate.", "A shell's centre is the mean energy of the middle 80% of its filled states, over all its element's atoms, and its marks are the means around their 10% and 90% points. Its count includes its share of the bonds, so a formally empty shell has one too.", "Energies are from the Fermi level, and states are counted down to −12 eV, or −17 for Zr 4d, Nb 4d and C 2p. A shell may have gaps between its marks, so its centre is a mean and needn't be a level. Weight in a distant band can pull a mark far out, and the centre too.", "Densities of states are of both spins, and are converged to about 5%, except beside narrow peaks and in dips. Those at the Fermi level are averaged over about 0.1 eV, so beside a steep edge they take in its tail.", "The rest of the states lies in shells that aren't named, such as most elements' outer s, or in no orbital, as between the atoms. Most metals' empty p shells aren't projected on, so their neighbours' counts and shares take in part of that weight.", "These states are calculated without spin–orbit coupling, which would split Au 5d."], "structure": {"cell": {"a": 9.696, "b": 5.59, "c": 14.167, "beta": 103.36}, "sites": [["Zr", "8f", 0.0449, 0.0805, 0.8951], ["Nb", "8f", 0.1101, 0.41, 0.0808], ["Nb", "8f", 0.2261, 0.4199, 0.4192], ["Au", "4e", 0, 0.5148, 0.25], ["Au", "8f", 0.2008, 0.1168, 0.2516], ["C", "4c", 0.25, 0.25, 0], ["C", "8f", 0.0833, 0.2491, 0.4999]], "relaxed_in": "r²SCAN", "starting_structure": "a calculated one from the Open Quantum Materials Database"}, "values": {"filled_shells": {"Zr 4d": {"electrons_per_atom": 2.8, "centre_eV": -2.83, "lower_mark_eV": null, "upper_mark_eV": -0.4}, "Nb 4d": {"electrons_per_atom": 4.1, "centre_eV": -3.08, "lower_mark_eV": null, "upper_mark_eV": -0.5}, "Au 5d": {"electrons_per_atom": 9.5, "centre_eV": -4.84, "lower_mark_eV": -6.0, "upper_mark_eV": -3.1}, "C 2p": {"electrons_per_atom": 3.2, "centre_eV": -4.13, "lower_mark_eV": -5.7, "upper_mark_eV": -2.8}}, "states_at_the_fermi_level_per_eV_per_atom": 0.57, "mean_states_per_eV_per_atom_in_ranges_from_the_fermi_level": {"−1.5 to 0 eV": 0.59, "−0.3 to 0 eV": 0.54, "0 to 0.3 eV": 0.61, "0 to 1.5 eV": 0.46}, "shares_at_the_fermi_level_percent": {"Nb 4d": 53, "Zr 4d": 20, "Au 5d": 6, "C 2p": 5, "the rest": 16}, "states_at_the_fermi_level_per_eV_per_atom_of_its_element": {"Zr 4d": 0.67, "Nb 4d": 0.91, "Au 5d": 0.13, "C 2p": 0.12}}, "ground_state": {"method": "r²SCAN", "program": "our DFT code", "energy_above_hull_meV_per_atom": 62, "magnetic_order": "none"}, "notes_on_the_results": {"notes": ["Part of Zr 4d lies far down, among the s bands, which pull its lower mark down to −7.2 eV, so that isn't given as a value.", "Part of Nb 4d lies far down, among the s bands, which pull its lower mark down to −7.5 eV, so that isn't given as a value.", "Within 1.5 eV of the Fermi level the density of states, per eV and atom and averaged over about 0.1 eV, is highest (0.68) at −0.90 eV. Within 1.5 eV of the Fermi level it is lowest (0.37) at +0.80 eV."]}, "run_times": {"this_property": ["Our DFT code, r²SCAN single point with density of states (24 atoms, 8×8×8 k-mesh, 14×14×14 k-mesh for the density of states): 3.2 min on 16 vCPUs (AMD EPYC)."]}}